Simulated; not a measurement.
{"formula": "C6H12N6O10Zn", "space_group": "P-1", "property": "electric field gradients and quadrupole couplings", "method": {"name": "r²SCAN+rVV10", "program": "dft", "known_error": "In our tests on 74 crystals, 83 quadrupole couplings of various elements lay typically 10% from the measured ones, and within 25% four times in five, though small ones can be far off."}, "notes": ["The gradients are for atoms at rest. Vzz is the tensor's principal value of largest size. A coupling is the size of eQVzz/h, for the isotope's tabulated quadrupole moment Q (Stone, IAEA, INDC(NDS)-0833, 2021). A site's number counts its element's sites in the structure's order.", "Our tests had no ²H, and no ¹⁴N in a molecule. Where water or a CH₃, NH₃ or NH₄ group turns, a measured coupling is an average, and can be far smaller.", "The remaining notes are on the crystal's structure and ground state.", "The gap in r²SCAN+rVV10 is typically 20 to 30% too narrow, by our tests."], "caution": "Some of these results are doubtful; see the notes after them.", "values": {"sites": {"Zn": {"Vzz_1e21_V_per_m2": -6.13, "asymmetry": 0.02, "isotope": "67Zn", "quadrupole_coupling_size_MHz": 18.1, "highest_NQR_line_MHz": 5.42}, "C1": {"Vzz_1e21_V_per_m2": 3.98, "asymmetry": 0.54}, "C2": {"Vzz_1e21_V_per_m2": 3.54, "asymmetry": 0.45}, "C3": {"Vzz_1e21_V_per_m2": 3.41, "asymmetry": 0.13}, "O1": {"Vzz_1e21_V_per_m2": 21.1, "asymmetry": 0.87, "isotope": "17O", "quadrupole_coupling_size_MHz": 13.1, "highest_NQR_line_MHz": 3.53}, "O2": {"Vzz_1e21_V_per_m2": -13.7, "asymmetry": 0.74, "isotope": "17O", "quadrupole_coupling_size_MHz": 8.49, "highest_NQR_line_MHz": 2.34}, "O3": {"Vzz_1e21_V_per_m2": 22.0, "asymmetry": 0.67, "isotope": "17O", "quadrupole_coupling_size_MHz": 13.6, "highest_NQR_line_MHz": 3.81}, "O4": {"Vzz_1e21_V_per_m2": 20.8, "asymmetry": 0.97, "isotope": "17O", "quadrupole_coupling_size_MHz": 12.9, "highest_NQR_line_MHz": 3.43}, "O5": {"Vzz_1e21_V_per_m2": -14.1, "asymmetry": 0.74, "isotope": "17O", "quadrupole_coupling_size_MHz": 8.7, "highest_NQR_line_MHz": 2.4}, "N1": {"Vzz_1e21_V_per_m2": 0.44, "asymmetry": 0.51, "Vzz_axis": "at 69° to its shortest bond (to O)", "isotope": "14N", "quadrupole_coupling_size_MHz": 0.219, "highest_NQR_line_MHz": 0.193}, "N2": {"Vzz_1e21_V_per_m2": -8.32, "asymmetry": 0.25, "Vzz_axis": "at 48° to its shortest bond (to C)", "isotope": "14N", "quadrupole_coupling_size_MHz": 4.11, "highest_NQR_line_MHz": 3.34}, "N3": {"Vzz_1e21_V_per_m2": -11.6, "asymmetry": 0.07, "Vzz_axis": "at 45° to its shortest bond (to C)", "isotope": "14N", "quadrupole_coupling_size_MHz": 5.73, "highest_NQR_line_MHz": 4.39}, "H1": {"Vzz_1e21_V_per_m2": 3.53, "asymmetry": 0.12, "isotope": "2H", "quadrupole_coupling_size_MHz": 0.244, "highest_NQR_line_MHz": 0.19}, "H2": {"Vzz_1e21_V_per_m2": 3.7, "asymmetry": 0.12, "isotope": "2H", "quadrupole_coupling_size_MHz": 0.256, "highest_NQR_line_MHz": 0.2}, "H3": {"Vzz_1e21_V_per_m2": 3.31, "asymmetry": 0.13, "isotope": "2H", "quadrupole_coupling_size_MHz": 0.229, "highest_NQR_line_MHz": 0.179}, "H4": {"Vzz_1e21_V_per_m2": 2.66, "asymmetry": 0.07, "isotope": "2H", "quadrupole_coupling_size_MHz": 0.184, "highest_NQR_line_MHz": 0.141}, "H5": {"Vzz_1e21_V_per_m2": 2.71, "asymmetry": 0.06, "isotope": "2H", "quadrupole_coupling_size_MHz": 0.188, "highest_NQR_line_MHz": 0.144}, "H6": {"Vzz_1e21_V_per_m2": 3.88, "asymmetry": 0.13, "isotope": "2H", "quadrupole_coupling_size_MHz": 0.268, "highest_NQR_line_MHz": 0.21}}}, "structure": {"cell": {"a": 6.146, "b": 7.479, "c": 7.887, "alpha": 103.77, "beta": 101.89, "gamma": 109.22}, "sites": [["Zn", "1a", 0, 0, 0], ["C", "2i", 0.3542, 0.1209, 0.3652], ["C", "2i", 0.395, 0.7661, 0.3058], ["C", "2i", 0.4908, 0.0924, 0.5153], ["O", "2i", 0.0479, 0.2301, 0.5764], ["O", "2i", 0.1608, 0.8769, 0.809], ["O", "2i", 0.2284, 0.5105, 0.8058], ["O", "2i", 0.2403, 0.5061, 0.5315], ["O", "2i", 0.2494, 0.2973, 0.0436], ["N", "2i", 0.1714, 0.4149, 0.6354], ["N", "2i", 0.2496, 0.9795, 0.2044], ["N", "2i", 0.2719, 0.8014, 0.1707], ["H", "2i", 0.0855, 0.8408, 0.6769], ["H", "2i", 0.1799, 0.7572, 0.8259], ["H", "2i", 0.2134, 0.3605, 0.9514], ["H", "2i", 0.3278, 0.2589, 0.3769], ["H", "2i", 0.3998, 0.6183, 0.2725], ["H", "2i", 0.4198, 0.3205, 0.0686]], "relaxed_in": "r²SCAN+rVV10", "starting_structure": "a measured one from the Crystallography Open Database"}, "ground_state": {"method": "r²SCAN+rVV10", "program": "dft", "energy_above_hull_meV_per_atom": 422, "magnetic_order": "none"}, "notes_on_the_results": {"notes": ["By Löwdin's projections, N1's p orbital along the axis of Vzz holds 0.99 electrons, and the two across it 1.07 each on average; N2's p orbital along the axis of Vzz holds 1.56 electrons, and the two across it 1.13 each on average; N3's p orbital along the axis of Vzz holds 1.59 electrons, and the two across it 1.06 each on average. These counts move charge from anions to cations, so they compare only between sites with like neighbours, and to about 0.03 electron. In our tests such counts followed large changes of a gradient, but not always those of about 10%.", "Where the asymmetry is near 1, Vzz's sign and axis say little.", "The remaining notes are on the crystal's structure and ground state.", "Its volume ends 6% smaller than in the measured structure from which it began. The calculation leaves out thermal and zero-point expansion."]}, "run_times": {"this_property": ["r²SCAN+rVV10 single point with electric field gradients (35 atoms, 150 k-points): 22 s on 16 vCPUs (AMD EPYC).", "r²SCAN+rVV10 single point (35 atoms, 150 k-points): 24 s on 16 vCPUs (AMD EPYC).", "Together these used 12 vCPU-minutes."]}}